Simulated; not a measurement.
{"formula": "SrYCuS3", "space_group": "Cmcm", "property": "band gap under pressure", "method": {"name": "r²SCAN, from cells of slightly less and more volume with the shape and atoms relaxed, at 0 K", "program": "dft", "known_error": "In our tests of r²SCAN on nine mostly stiff crystals without moments, the gap's dE/d ln V was on average 1.0 eV from the measured one and its dE/dP 7 meV per GPa, though a soft crystal's error per GPa can be many times that."}, "notes": ["The remaining notes are on the crystal's structure and ground state.", "r²SCAN puts Cu's and Ag's filled d levels too high, so such a compound's gap is typically 0.6 to 1.1 eV too narrow, and can close."], "caution": "Some of these results are doubtful; see the notes after them.", "structure": {"cell": {"a": 3.935, "b": 13.002, "c": 10.223}, "sites": [["Sr", "4c", 0, 0.2515, 0.25], ["Y", "4a", 0, 0, 0], ["Cu", "4c", 0, 0.5276, 0.25], ["S", "4c", 0, 0.9245, 0.25], ["S", "8f", 0, 0.3638, 0.5701]], "relaxed_in": "r²SCAN", "starting_structure": "a calculated one from the Alexandria database"}, "values": {"gap_slope_with_pressure_meV_per_GPa": -12.9, "gap_slope_with_log_volume_eV": 0.77, "least_direct_gap_slope_with_log_volume_eV": -0.12, "hydrostatic_bulk_modulus_GPa": 59.2}, "ground_state": {"method": "r²SCAN", "program": "dft", "energy_above_hull_meV_per_atom": 0, "band_gap_eV": 1.56, "magnetic_order": "none"}, "notes_on_the_results": {"notes": ["With 2% less and more volume (steps of 0.02 in ln V), and the shape and atoms relaxed, the pressure changes by +1.24 and −1.13 GPa, which is a bulk modulus of 59.2 GPa. Each 1% of volume changes a by 0.24%, b by 0.41% and c by 0.34%.", "The r²SCAN gap changes by −16 meV when squeezed and by +14 meV when stretched, so dE/d ln V is 0.77 eV and dE/dP is −12.9 meV per GPa.", "The least direct gap changes by +2 meV when squeezed and by −3 meV when stretched, so its dE/d ln V is −0.12 eV and its dE/dP is 2.0 meV per GPa.", "In this method a strain lowers the structure's energy, so it is mechanically unstable, and these results are for it with its symmetry kept.", "A slope of under 1 eV in the volume is within the method's error, so even its sign is unsure."]}, "run_times": {"this_property": ["r²SCAN relaxation in a fixed cell, 6 runs (12 atoms, 180 k-points): from 10 s (2 steps) to 15 s (4 steps) on 16 vCPUs (AMD EPYC), summing to 74 s.", "r²SCAN single point with band energies, 3 runs (12 atoms, 48 k-points, bands at 31 k-points): 13 to 20 s each on 4 vCPUs (AMD EPYC), summing to 47 s.", "Together these used 23 vCPU-minutes."]}}